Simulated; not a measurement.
{"formula": "MgCu3Al2", "space_group": "P4/mmm", "property": "orbital make-up of the electronic states", "method": {"name": "r²SCAN, with Löwdin's projections of the states", "program": "our DFT code", "known_error": "In our tests on 61 crystals, our DFT code and VASP agreed within 0.05 eV on a centre and 1 point on a share nine times in ten, but another choice of orbitals often changes a share by 10 to 60% of itself, and typically moves a centre by 0.1 eV, or by 0.3 for an early metal's d and 0.7 for a metal's p."}, "notes": ["Our DFT code projects the states on free atoms' orbitals, made orthogonal by Löwdin's method, and our own script averages over energy, so counts and shares are approximate.", "A shell's centre is the mean energy of the middle 80% of its filled states, over all its element's atoms, and its marks are the means around their 10% and 90% points. Its count includes its share of the bonds, so a formally empty shell has one too.", "Energies are from the Fermi level, and states are counted down to −12 eV, or −17 for Al 3p. A shell may have gaps between its marks, so its centre is a mean and needn't be a level. Weight in a distant band can pull a mark far out, and the centre too.", "Densities of states are of both spins, and are converged to about 5%, except beside narrow peaks and in dips. Those at the Fermi level are averaged over about 0.1 eV, so beside a steep edge they take in its tail."], "caution": "Some of these results are doubtful; see the notes after them.", "structure": {"cell": {"a": 3.001, "c": 9.07}, "sites": [["Mg", "1a", 0, 0, 0], ["Cu", "1d", 0.5, 0.5, 0.5], ["Cu", "2h", 0.5, 0.5, 0.189], ["Al", "2g", 0, 0, 0.3379]], "relaxed_in": "r²SCAN", "starting_structure": "a calculated one from the Alexandria database"}, "values": {"filled_shells": {"Cu 3d": {"electrons_per_atom": 9.8, "centre_eV": -4.12, "lower_mark_eV": -5.2, "upper_mark_eV": -3.2}, "Al 3p": {"electrons_per_atom": 2.7, "centre_eV": -4.51, "lower_mark_eV": -8.5, "upper_mark_eV": -1.0}}, "states_at_the_fermi_level_per_eV_per_atom": 0.23, "mean_states_per_eV_per_atom_in_ranges_from_the_fermi_level": {"−1.5 to 0 eV": 0.24, "−0.3 to 0 eV": 0.22, "0 to 0.3 eV": 0.23, "0 to 1.5 eV": 0.27}, "shares_at_the_fermi_level_percent": {"Al 3p": 30, "Cu 3d": 12, "the rest": 57}, "states_at_the_fermi_level_per_eV_per_atom_of_its_element": {"Cu 3d": 0.057, "Al 3p": 0.21}}, "ground_state": {"method": "r²SCAN", "program": "our DFT code", "energy_above_hull_meV_per_atom": 65, "magnetic_order": "none"}, "notes_on_the_results": {"notes": ["Within 1.5 eV of the Fermi level the density of states, per eV and atom and averaged over about 0.1 eV, is highest (0.32) at the upper end of that range. Within 1.5 eV of the Fermi level it is lowest (0.21) at +0.35 eV.", "The rest of the states lies in shells that aren't named, such as most elements' outer s, or in no orbital, as between the atoms. At the Fermi level it is so large that the named shells are a poor description. Most metals' empty p shells aren't projected on, so their neighbours' counts and shares take in part of that weight."]}, "run_times": {"this_property": ["Our DFT code, r²SCAN single point with density of states (6 atoms, 576 k-points, 3,872-point k-mesh for the density of states): 29 s on 4 vCPUs (AMD EPYC)."]}}